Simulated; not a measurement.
{"formula": "LiH", "space_group": "Fm-3m", "property": "relaxed structure and ground state", "method": {"name": "RPBE", "program": "dft", "in_general": "The crystal is relaxed with density functional theory in a plane-wave PAW code, using RPBE, a GGA functional, with spin. DFT starts from a learned potential's guess (PET-MAD or PET-OMat) where that lies near the starting structure, and from the starting structure too where the guess goes far. A few collinear magnetic orders are tried wherever a moment survives, and the relaxation keeps the starting symmetry unless such an order lowers it. All this is at 0 K, for perfectly ordered crystals, without zero-point energy, spin–orbit coupling, a Hubbard U or long-range dispersion forces."}, "structure": {"cell": {"a": 4.067}, "sites": [["Li", "4a", 0, 0, 0], ["H", "4b", 0.5, 0.5, 0.5]], "relaxed_in": "RPBE", "starting_structure": "a measured one, of the deuterated compound, from the Crystallography Open Database", "before_relaxation": {"space_group": "Fm-3m", "cell": {"a": 4.074}, "sites": [["Li", "4a", 0, 0, 0], ["H", "4b", 0.5, 0.5, 0.5]]}}, "values": {"volume_Å3_per_atom": 8.41, "density_g_per_cm3": 0.78, "formation_energy_eV_per_atom": -0.351, "band_gap_eV": 3.18, "least_direct_gap_eV": 3.18, "magnetic_order": "none"}, "measured": ["Measured at an unlisted temperature: a = 4.074 Å (Wu et al., Acta Crystallographica B, 2007; COD 2102764). That crystal had deuterium in place of hydrogen. The relaxed volume is 0.5% smaller."], "notes_on_the_results": {"notes": ["Relaxed LiH: space group Fm-3m, 2 atoms in the primitive cell, 8.41 Å³ per atom, 0.78 g/cm³", "Neighbours: Li has 6 H at 2.03 Å [LiH₆ octahedron]. H has 6 Li at 2.03 Å. The shortest Li–Li distance is 2.88 Å.", "Formation energy: −0.351 eV per atom, from bcc Li (space group Im-3m) and H₂ molecules.", "Magnetism: no moments survive from a start with parallel spins.", "Band gap (RPBE): 3.18 eV, direct, at X."]}, "run_times": {"this_calculation": ["RPBE single point, 2 runs (2 atoms): 1 s (8×8×8 k-mesh, spin-polarised) and 1 s (13×13×13 k-mesh) on 4 vCPUs (Intel Xeon).", "RPBE relaxation (2 atoms, 8×8×8 k-mesh, 4 steps): 1 s on 4 vCPUs (Intel Xeon).", "RPBE single point with band energies, 2 runs (2 atoms, 8×8×8 k-mesh): 1 s (bands at 109 k-points) and 1 s (bands at 3 k-points) on 4 vCPUs (Intel Xeon).", "Together these used 20 vCPU-seconds."]}}